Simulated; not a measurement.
{"formula": "Sc4Cu2In5", "space_group": "P2/m", "property": "Bader charges", "method": {"name": "r²SCAN, with Bader's analysis of the density", "program": "our DFT code", "known_error": "In our tests on over 100 crystals, our DFT code's and VASP's mean charges of an element differed by 0.01 e in the median, and by about 0.3 e at most, in perchlorates, where our DFT code's match a calculation with all the electrons."}, "notes": ["Sites are numbered by element in the order of the structure's list, and are given only where an element's atoms differ by 0.05 e or more.", "A Bader charge is not an oxidation state: in a salt it's usually smaller, and in an alloy it also counts how the atoms share the space.", "Our own script averages the atoms' charges, and gives any maximum of the density on a bond between two like atoms of a non-metal or metalloid to those atoms.", "Electrons between the atoms, as in an electride, count as an atom's unless the density has a maximum there."], "values": {"mean_charges_e": {"Sc": 1.47, "Cu": -1.22, "In": -0.69}, "charges_of_unlike_sites_e": {"In1": -0.64, "In2": -0.7, "In3": -0.7}, "mean_basin_volumes_Å3": {"Sc": 12.3, "Cu": 19.7, "In": 28.0}}, "structure": {"cell": {"a": 7.44, "b": 3.376, "c": 9.12, "beta": 94.37}, "sites": [["Sc", "2m", 0.2865, 0, 0.5671], ["Sc", "2m", 0.3087, 0, 0.149], ["Cu", "2n", 0.4269, 0.5, 0.3713], ["In", "1b", 0, 0.5, 0], ["In", "2n", 0.0454, 0.5, 0.3342], ["In", "2n", 0.3488, 0.5, 0.8577]], "relaxed_in": "r²SCAN", "starting_structure": "a calculated one from the Open Quantum Materials Database"}, "ground_state": {"method": "r²SCAN", "program": "our DFT code", "energy_above_hull_meV_per_atom": 20, "magnetic_order": "none"}, "run_times": {"this_property": ["Our DFT code, r²SCAN single point with Bader charges (11 atoms, 400 k-points): 21 s on 16 vCPUs (AMD EPYC)."]}}